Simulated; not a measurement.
{"formula": "VGeAs", "space_group": "P4/nmm", "property": "electric field gradients and quadrupole couplings", "method": {"name": "r²SCAN", "program": "dft", "known_error": "In our tests on 74 crystals, 83 quadrupole couplings of various elements lay typically 10% from the measured ones, and within 25% four times in five, though small ones can be far off."}, "notes": ["The gradients are for atoms at rest. Vzz is the tensor's principal value of largest size. A coupling is the size of eQVzz/h, for the isotope's tabulated quadrupole moment Q (Stone, IAEA, INDC(NDS)-0833, 2021)."], "caution": "Some of these results are doubtful; see the notes after them.", "structure": {"origin_choice": 2, "cell": {"a": 3.482, "c": 7.522}, "sites": [["V", "2c", 0.25, 0.25, 0.2606], ["Ge", "2a", 0.75, 0.25, 0], ["As", "2c", 0.25, 0.25, 0.6091]], "relaxed_in": "r²SCAN", "starting_structure": "a calculated one from the Alexandria database"}, "values": {"sites": {"V": {"Vzz_1e21_V_per_m2": -4.84, "asymmetry": 0.0, "isotope": "51V", "quadrupole_coupling_size_MHz": 6.08, "highest_NQR_line_MHz": 1.3}, "Ge": {"Vzz_1e21_V_per_m2": -9.84, "asymmetry": 0.0, "isotope": "73Ge", "quadrupole_coupling_size_MHz": 46.6, "highest_NQR_line_MHz": 7.77}, "As": {"Vzz_1e21_V_per_m2": -3.39, "asymmetry": 0.0, "Vzz_axis": "along c (towards a neighbouring V)", "isotope": "75As", "quadrupole_coupling_size_MHz": 25.5, "highest_NQR_line_MHz": 12.7}}}, "ground_state": {"method": "r²SCAN", "program": "dft", "energy_above_hull_meV_per_atom": 164, "magnetic_order": "none"}, "notes_on_the_results": {"notes": ["By Löwdin's projections, As's p orbital along the axis of Vzz holds 1.20 electrons, and the two across it 1.17 each on average. These counts move charge from anions to cations, so they compare only between sites with like neighbours, and to about 0.03 electron. In our tests an imbalance of under 0.2 electron followed the gradient poorly.", "At V and Ge, a coarser mesh of k-points may change the gradient by up to a quarter, or by 0.04 × 10²¹ V/m² where it is small."]}, "run_times": {"this_property": ["r²SCAN single point with electric field gradients (6 atoms, 4,332 k-points): 12 s on 16 vCPUs (Intel Xeon).", "r²SCAN single point with electric field gradients (6 atoms, 1,944 k-points): 33 s on 4 vCPUs (Intel Xeon).", "r²SCAN single point (6 atoms, 968 k-points): 22 s on 4 vCPUs (Intel Xeon).", "Together these used 6.9 vCPU-minutes."]}}